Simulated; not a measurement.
{"formula": "C12H20N6O8S2Zn", "space_group": "C2/m", "property": "spin–orbit splittings at the band edges", "method": {"name": "r²SCAN with spin–orbit coupling", "program": "dft", "known_error": "In our tests on 11 semiconductors with no atom heavier than tellurium, r²SCAN's split-off energies were typically 5% under the measured ones (in Carrier and Wei, arXiv:cond-mat/0403409), while its gaps are usually too narrow, and its spin splittings have had only one test against measurement (Sakano et al., arXiv:1205.3005)."}, "notes": ["The bands, and so the gap, were made self-consistent with spin–orbit coupling, with no atom moved.", "The crystal has an inversion, which with time reversal keeps every level twofold, so no band's spins are split.", "Coordinates of k are in the reciprocal axes of the conventional cell.", "The remaining notes are on the crystal's structure and ground state.", "In a crystal of molecules, the gap in r²SCAN+rVV10 was typically 35 to 45% narrower than by G₀W₀ in our tests."], "structure": {"cell": {"a": 16.754, "b": 6.519, "c": 10.014, "beta": 112.64}, "sites": [["Zn", "2a", 0, 0, 0], ["C", "4i", 0.1035, 0, 0.4621], ["C", "4i", 0.1839, 0, 0.5931], ["C", "4i", 0.2054, 0, 0.1831], ["C", "4i", 0.247, 0, 0.8475], ["C", "4i", 0.2658, 0, 0.5921], ["C", "4i", 0.328, 0, 0.8452], ["O", "4i", 0.0993, 0, 0.7265], ["O", "4i", 0.4132, 0, 0.7104], ["O", "8j", 0.0329, 0.2356, 0.8837], ["N", "4i", 0.1292, 0, 0.1382], ["N", "4i", 0.1757, 0, 0.7235], ["N", "4i", 0.3371, 0, 0.7165], ["H", "4i", 0.1176, 0, 0.3647], ["H", "4i", 0.2366, 0, 0.9475], ["H", "4i", 0.2781, 0, 0.4934], ["H", "4i", 0.3861, 0, 0.9426], ["H", "8j", 0.0143, 0.3201, 0.1827], ["H", "8j", 0.0638, 0.1787, 0.8268], ["H", "8j", 0.0646, 0.1343, 0.4623], ["S", "4i", 0.3103, 0, 0.2455]], "relaxed_in": "r²SCAN+rVV10", "starting_structure": "a measured one from the Crystallography Open Database"}, "values": {"r²SCAN_gap_without_the_coupling_eV": 2.27, "r²SCAN_gap_with_the_coupling_eV": 2.27, "valence_top_at": "zone-boundary point k = (1, 0, 0)", "conduction_bottom_at": "zone-boundary point k = (1, 0, 0)", "valence_spin_splitting_meV": 0, "valence_spin_splitting_coefficient_α_eV_Å": 0, "conduction_spin_splitting_meV": 0, "conduction_spin_splitting_coefficient_α_eV_Å": 0}, "ground_state": {"method": "r²SCAN+rVV10", "program": "dft", "energy_above_hull_meV_per_atom": 333, "magnetic_order": "none"}, "notes_on_the_results": {"notes": ["Without the coupling, neither edge is a threefold level that lies clear of the other bands, so no split-off energy is given.", "The remaining notes are on the crystal's structure and ground state.", "Its volume ends 7% smaller than in the measured structure from which it began. The calculation leaves out thermal and zero-point expansion."]}, "run_times": {"this_property": ["r²SCAN single point, 2 runs (49 atoms): 6 s (24 k-points) and 27 s (72 k-points) on 16 vCPUs.", "r²SCAN single point with band energies, 3 runs (49 atoms, 24 k-points): from 8 s (bands at 15 k-points) to 13 s (bands at 61 k-points) on 16 vCPUs, summing to 32 s.", "r²SCAN+SOC single point with band energies (49 atoms, 24 k-points, with a search for the band edges over many further k-points): 31 s on 16 vCPUs (Intel Xeon).", "Together these used 26 vCPU-minutes."]}}